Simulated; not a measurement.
{"formula": "HfO2", "space_group": "Pca2_1", "property": "a dopant's or impurity's charge states, levels and formation energy", "of": {"defect": "Si on Hf's site"}, "series": ["Guests on Hf's site in HfO2 (Pca2_1)", "Si on Hf's site in different crystals"], "results": {"r²SCAN": {"method": {"name": "r²SCAN supercell at one k-point, searched from several starting structures in PBEsol, corrected for its size, and set against HSE06's band edges, with the energies of the states that are stable or nearly so from a larger supercell of 192 atoms", "program": "VASP 6.6.1 for the supercells and the alignment of the band edges, and our DFT code for the host's permittivities, gap in HSE06 and competing phases, with our own scripts for the search, the relaxations and the size correction", "known_error": "As it's run here, against 16 measured levels of s and p elements on a site (12 in Si or Ge), this method was 0.09 eV off on average, or 7% of the gap (34% at worst), where guessing mid-gap is 31% off. That passed our mark. It gave no value for 2 more. The tests of the method as it's run here weren't blind: the calculation, and our rules for which values count, were refined after results on those cases had been seen, though nothing was fitted to them. Formation energies were checked only for 8 interstitial 3d metals in Si, and were 0.43 eV (16%) from measured ones on average, and mostly too low.", "formation_energies": "They are VASP's, all lowered by 0.23 eV, which is our DFT code's difference from it on single points at a charge of 0, each with its own elements. That is because VASP's PAW files here are lighter. At a charge of +4 the shifted energy still lies about 0.20 eV above our DFT code's."}, "values": {"host_band_gap_in_HSE06_eV": 6.08, "stable_charges": [0, -1, -2], "further_charges_may_be_stable": true, "transition_levels": [{"charges": "0/-1", "above_valence_band_eV": 4.76, "below_conduction_band_eV": 1.33}, {"charges": "-1/-2", "above_valence_band_eV": 5.01, "below_conduction_band_eV": 1.07}], "formation_energy_with_fermi_level_at_valence_band_top_eV": {"0": 2.86, "-1": 7.62, "-2": 12.64}, "formation_energy_with_fermi_level_in_mid_gap_eV": 2.86, "growth_for_these_energies": {"favours_the_defect": "most", "chemical_potentials_from_elements_at_0_K_eV": {"Si": 0.0, "Hf": -1.99}, "in_equilibrium_with": ["solid HfSiO₄ from the Materials Project"]}, "unpaired_electrons": {"0": 0, "-1": 1, "-2": 0}, "capture_of_a_carrier": {"charge_before": -1, "captures": "hole", "zero_phonon_line_eV": 4.76, "relaxation_energy_eV": 2.06, "mean_phonon_energy_meV": 49, "huang_rhys_factor": 41.9, "classical_barrier_to_nonradiative_capture_eV": 0.89, "emission_peak_if_radiative_eV": 2.7, "emission_width_at_300_K_eV": 0.87}}, "bader_charges": {"method": "Bader's partition of r²SCAN's density in our DFT code, on VASP's structures and spins, in units of e. They are usually much smaller than formal charges.", "by_the_cell's_charge": {"+4": {"guest": 3.31, "atom_that_it_replaces": 2.74, "nearest_neighbours": [{"element": "O", "count": 5, "mean_charge": -1.37, "in_the_perfect_crystal": -1.37}]}, "+2": {"guest": 3.3, "atom_that_it_replaces": 2.74, "nearest_neighbours": [{"element": "O", "count": 6, "mean_charge": -1.36, "in_the_perfect_crystal": -1.37}]}, "+1": {"guest": 3.3, "atom_that_it_replaces": 2.74, "nearest_neighbours": [{"element": "O", "count": 6, "mean_charge": -1.38, "in_the_perfect_crystal": -1.37}]}, "0": {"guest": 3.28, "atom_that_it_replaces": 2.74, "nearest_neighbours": [{"element": "O", "count": 6, "mean_charge": -1.47, "in_the_perfect_crystal": -1.37}]}, "−1": {"guest": 2.5, "atom_that_it_replaces": 2.74, "nearest_neighbours": [{"element": "O", "count": 3, "mean_charge": -1.54, "in_the_perfect_crystal": -1.36}]}, "−2": {"guest": 1.83, "atom_that_it_replaces": 2.74, "nearest_neighbours": [{"element": "O", "count": 3, "mean_charge": -1.5, "in_the_perfect_crystal": -1.36}]}}}, "second_code": {"method": "Our DFT code repeated the stable states in r²SCAN as single points on VASP's structures and spins, with its own PAW files and its own energies of the elements. It then searched each for a lower electronic state, with the spin free and the atoms held. The structures, the band edges, any change in a larger supercell and any hydrogen-like estimate are taken from the first calculation, so those aren't checked.", "levels_above_valence_band": {"(0/−1)": {"VASP_eV": 4.76, "dft_eV": 4.8, "difference_as_percent_of_the_gap": 0.6}, "(−1/−2)": {"VASP_eV": 5.01, "dft_eV": 5.11, "difference_as_percent_of_the_gap": 1.5}}, "formation_energy_from_the_elements_in_mid_gap": {"VASP_eV": 5.08, "dft_eV": 4.85, "difference_as_percent": -4.5}, "search_by_charge": {"+4": "It found no state more than 0.05 eV lower.", "+2": "It found no state more than 0.05 eV lower.", "+1": "It found no state more than 0.05 eV lower.", "0": "It found no state more than 0.05 eV lower.", "−1": "It found no state more than 0.05 eV lower.", "−2": "It found no state more than 0.05 eV lower."}}, "g0w0": {"method": "Our DFT code ran G₀W₀ from r²SCAN, without spin–orbit coupling, on the host's own cell, with a k-mesh of 3×3×3, and on the defect's closed shells, with the supercell's 96 sites and one k-point. A closed shell's quasiparticle gives the level with the atoms held, and our own code corrects that for the cell's size, taking its charge as a point. VASP's energy of the relaxation that follows is added where an electron leaves, and subtracted where one arrives. A level that takes several electrons at once is the mean of its steps. These levels weren't converged in the cell's size or checked against measurements, and a d or f level can depend strongly on the functional from which G₀W₀ starts.", "host's_gap_eV": 6.45, "levels": {"(−1/−2)": {"r²SCAN's_level_as_percent_of_HSE06's_gap": 82, "G₀W₀'s_level_above_its_valence_band_eV": 5.14, "as_percent_of_its_gap": 80, "steps": [{"from_charge": -2, "to_charge": -1, "G₀W₀'s_level_with_the_atoms_held_eV": 3.84, "r²SCAN's_relaxation_energy_eV": 1.33, "change_in_a_larger_supercell_eV": -0.02}]}}}}, "HSE06": {"method": {"name": "HSE06 supercell at one k-point, with the atoms relaxed from where r²SCAN left them after a search in PBEsol, and corrected for its size, with r²SCAN's changes of energy in a larger supercell of 192 atoms", "program": "Our DFT code, after the semilocal runs in VASP 6.6.1, with our own scripts for the search, the relaxations and the size correction", "known_error": "As it's run here, against 18 measured levels of s and p elements on a site (13 in Si or Ge), this method was 0.08 eV off on average, or 9% of the gap (36% at worst), and mostly too high, where guessing mid-gap is 32% off. That passed our mark. The tests of the method as it's run here weren't blind: the calculation, and our rules for which values count, were refined after results on those cases had been seen, though nothing was fitted to them."}, "values": {"host_band_gap_eV": 6.09, "stable_charges": null, "transition_levels": [{"charges": "+4/+2", "above_valence_band_eV": null, "below_conduction_band_eV": null}, {"charges": "+2/0", "above_valence_band_eV": null, "below_conduction_band_eV": null}, {"charges": "0/-1", "above_valence_band_eV": 4.97, "below_conduction_band_eV": 1.13}, {"charges": "-1/-2", "above_valence_band_eV": 5.08, "below_conduction_band_eV": 1.01}]}}, "DD-RSH-CAM": {"method": {"name": "DD-RSH-CAM supercell at one k-point, with the atoms relaxed from where r²SCAN left them after a search in PBEsol, and corrected for its size, with r²SCAN's changes of energy in a larger supercell of 192 atoms", "program": "Our DFT code, after the semilocal runs in VASP 6.6.1, with our own scripts for the search, the relaxations and the size correction", "known_error": "As it's run here, against 16 measured levels of s and p elements on a site (13 in Si or Ge), this method was 0.10 eV off on average, or 10% of the gap (42% at worst), and mostly too high, where guessing mid-gap is 31% off. That passed our mark. It gave no value for 2 more. The tests of the method as it's run here weren't blind: the calculation, and our rules for which values count, were refined after results on those cases had been seen, though nothing was fitted to them."}, "values": {"host_band_gap_eV": 7.12, "stable_charges": null, "transition_levels": [{"charges": "+4/+2", "above_valence_band_eV": null, "below_conduction_band_eV": null}, {"charges": "+2/+1", "above_valence_band_eV": null, "below_conduction_band_eV": null}, {"charges": "+1/0", "above_valence_band_eV": null, "below_conduction_band_eV": null}, {"charges": "0/-1", "above_valence_band_eV": 5.58, "below_conduction_band_eV": 1.54}, {"charges": "-1/-2", "above_valence_band_eV": 5.77, "below_conduction_band_eV": 1.36}]}}}, "agreement": "This defect has no settled list of stable charges in HSE06 or DD-RSH-CAM, so the functionals aren't compared on those, or on whether it has donor or acceptor levels. Of the levels that can be compared, (0/−1) differs most: r²SCAN, HSE06 and DD-RSH-CAM put it 78%, 82% and 78% of the way up their gaps, and differ by 4% of the gap. Levels that aren't settled in HSE06 and DD-RSH-CAM are left out of this comparison, and may differ more. These results aren't independent: the hybrids start from r²SCAN's structures and spins, or from each other's, and try no other charge, and r²SCAN takes HSE06's band edges.", "formation_energy_from_the_elements_in_mid_gap": {"about": "The guest comes from its element at 0 K, and any atom that it replaces returns to its own, so no compound limits their chemical potentials. The Fermi level is in the middle of HSE06's gap, and each method has its own lowest charge there. The elements have r²SCAN's structures and magnetic orders in each method, but for weak moments and moves worth under 0.05 eV, and any change that r²SCAN found in a larger supercell is added in each. Unless it's noted otherwise, the r²SCAN and rev-vdW-DF2 values are VASP's, shifted by our DFT code's difference from it on single points in r²SCAN. The HSE06 value comes from the same code and supercells as its levels, with no dispersion forces. The rev-vdW-DF2 value comes from single points in VASP on r²SCAN's structures and spins, at each charge within 0.5 eV of the lowest in r²SCAN. HSE06's and rev-vdW-DF2's formation energies haven't been checked against measurements. HSE06's value rests on elemental Hf, and a hybrid is poorly suited to a metal with partly filled d bands. The shift of VASP's values is 0.23 eV downwards.", "r²SCAN": {"program": "VASP, shifted towards our DFT code", "charge": 0, "energy_eV": 4.85}, "HSE06": {"program": "our DFT code", "charge": 0, "energy_eV": 4.71, "by_charge_with_fermi_level_at_valence_band_top_eV": {"0": 4.71, "−1": 9.68, "−2": 14.76}}, "rev-vdW-DF2": {"program": "VASP, shifted towards our DFT code", "charge": 0, "energy_eV": 4.58}, "agreement": {"on_the_sign": "they agree", "spread_eV": 0.27, "spread_as_percent_of_the_mean_size": 6}}, "explaining_quantities": {"about": "These are for the first supercell, and the charges that came out stable, except those whose energy is only an estimate. Each functional relaxes from the last one's structure, and stops once it's predicted to gain under 8 meV more (16 in r²SCAN, after its first step), so distances may be a few hundredths of an Å off its own minimum, or still the last one's. One k-point can split bonds that should be equal, by as much as 6% for a soft centre in a narrow gap, and so a splitting of that size doesn't show a real distortion. A guest's move off its site may be false too. Orbitals are Kohn–Sham ones at the supercell's one k-point, which misses the band edges, and count from that functional's own valence-band top with no correction for the cell's charge, so they aren't transition levels. The nearest atoms needn't all be bonded.", "host_band_edges_on_r²SCAN's_structure_with_the_mean_potentials_aligned": {"r²SCAN": {"valence_band_top_eV": 0.0, "conduction_band_bottom_eV": 4.9}, "HSE06": {"valence_band_top_eV": -0.73, "conduction_band_bottom_eV": 5.36}}, "host_static_permittivity_in_r²SCAN_principal_values": [19.2, 22.0, 23.7], "r²SCAN": {"moments_and_shares": "within VASP's atomic spheres", "nearest_atoms_of_the_replaced_atom_Å": {"O": [2.03, 2.11, 2.13, 2.13, 2.14, 2.23, 2.26]}, "by_charge": {"+4": {"is_settled": false, "nearest_atoms_Å": {"O": [1.7, 1.73, 1.73, 1.8, 1.8, 2.53, 2.8]}, "guest_off_its_site_Å": 0.7, "largest_move_of_a_host_atom_Å": 1.76, "the_cell's_moment_μB": 0, "highest_filled_orbital": {"eV": -0.1, "percent_on_the_guest": 0}, "lowest_empty_orbital": {"eV": 3.62, "percent_on_the_guest": 1}}, "+2": {"is_settled": false, "nearest_atoms_Å": {"O": [1.73, 1.76, 1.84, 1.85, 1.89, 1.98, 2.72]}, "guest_off_its_site_Å": 0.38, "largest_move_of_a_host_atom_Å": 1.42, "the_cell's_moment_μB": 0, "highest_filled_orbital": {"eV": -0.06, "percent_on_the_guest": 0}, "lowest_empty_orbital": {"eV": 3.73, "percent_on_the_guest": 0}}, "+1": {"is_settled": false, "nearest_atoms_Å": {"O": [1.79, 1.8, 1.81, 1.86, 1.86, 1.9, 2.99]}, "guest_off_its_site_Å": 0.37, "largest_move_of_a_host_atom_Å": 0.52, "the_cell's_moment_μB": 1, "moment_on_the_guest_μB": -0.01, "highest_filled_orbital": {"eV": -0.04, "percent_on_the_guest": 0}, "lowest_empty_orbital": {"eV": 1.06, "percent_on_the_guest": 0}}, "0": {"nearest_atoms_Å": {"O": [1.77, 1.8, 1.81, 1.86, 1.88, 2.13, 3.02]}, "guest_off_its_site_Å": 0.27, "largest_move_of_a_host_atom_Å": 0.57, "the_cell's_moment_μB": 0, "highest_filled_orbital": {"eV": -0.02, "percent_on_the_guest": 0}, "lowest_empty_orbital": {"eV": 4.98, "percent_on_the_guest": 0}}, "-1": {"nearest_atoms_Å": {"O": [1.7, 1.71, 1.74, 2.49, 2.53, 2.78, 2.96]}, "guest_off_its_site_Å": 0.57, "largest_move_of_a_host_atom_Å": 0.3, "the_cell's_moment_μB": 1, "moment_on_the_guest_μB": 0.35, "highest_filled_orbital": {"eV": 2.71, "percent_on_the_guest": 42}, "lowest_empty_orbital": {"eV": 4.79, "percent_on_the_guest": 23}}, "-2": {"nearest_atoms_Å": {"O": [1.76, 1.86, 1.86, 2.64, 2.65, 2.81, 2.91]}, "guest_off_its_site_Å": 0.49, "largest_move_of_a_host_atom_Å": 0.41, "the_cell's_moment_μB": 0, "highest_filled_orbital": {"eV": 3.33, "percent_on_the_guest": 45}, "lowest_empty_orbital": {"eV": 5.0, "percent_on_the_guest": 0}}}}, "HSE06": {"moments_and_shares": "Hirshfeld's and Voronoi's, in our DFT code", "nearest_atoms_of_the_replaced_atom_Å": {"O": [2.03, 2.11, 2.13, 2.13, 2.14, 2.23, 2.25]}, "by_charge": {"+4": {"is_settled": false, "nearest_atoms_Å": {"O": [1.69, 1.71, 1.73, 1.78, 1.79, 2.51, 2.78]}, "guest_off_its_site_Å": 0.71, "largest_move_of_a_host_atom_Å": 1.74, "the_cell's_moment_μB": 0, "highest_filled_orbital": {"eV": -0.1, "percent_on_the_guest": 0}, "lowest_empty_orbital": {"eV": 5.46, "percent_on_the_guest": 2}}, "+2": {"is_settled": false, "nearest_atoms_Å": {"O": [1.72, 1.75, 1.83, 1.84, 1.88, 1.97, 2.68]}, "guest_off_its_site_Å": 0.38, "largest_move_of_a_host_atom_Å": 1.44, "the_cell's_moment_μB": 0, "highest_filled_orbital": {"eV": -0.07, "percent_on_the_guest": 0}, "lowest_empty_orbital": {"eV": 5.68, "percent_on_the_guest": 0}}, "0": {"is_settled": false, "nearest_atoms_Å": {"O": [1.75, 1.78, 1.8, 1.85, 1.87, 2.13, 3.01]}, "guest_off_its_site_Å": 0.27, "largest_move_of_a_host_atom_Å": 0.58, "the_cell's_moment_μB": 0, "highest_filled_orbital": {"eV": -0.01, "percent_on_the_guest": 0}, "lowest_empty_orbital": {"eV": 6.16, "percent_on_the_guest": 0}}, "-1": {"is_settled": false, "nearest_atoms_Å": {"O": [1.68, 1.69, 1.72, 2.5, 2.56, 2.78, 2.95]}, "guest_off_its_site_Å": 0.59, "largest_move_of_a_host_atom_Å": 0.3, "the_cell's_moment_μB": 1, "moment_on_the_guest_μB": 0.54, "highest_filled_orbital": {"eV": 3.22, "percent_on_the_guest": 48}, "lowest_empty_orbital": {"eV": 5.88, "percent_on_the_guest": 32}}, "-2": {"is_settled": false, "nearest_atoms_Å": {"O": [1.75, 1.84, 1.85, 2.65, 2.65, 2.81, 2.91]}, "guest_off_its_site_Å": 0.49, "largest_move_of_a_host_atom_Å": 0.42, "the_cell's_moment_μB": 0, "highest_filled_orbital": {"eV": 3.78, "percent_on_the_guest": 50}, "lowest_empty_orbital": {"eV": 6.19, "percent_on_the_guest": 0}}}}, "DD-RSH-CAM": {"moments_and_shares": "Hirshfeld's and Voronoi's, in our DFT code", "nearest_atoms_of_the_replaced_atom_Å": {"O": [2.03, 2.11, 2.12, 2.13, 2.14, 2.23, 2.27]}, "by_charge": {"+4": {"is_settled": false, "nearest_atoms_Å": {"O": [1.68, 1.7, 1.71, 1.78, 1.78, 2.5, 2.8]}, "guest_off_its_site_Å": 0.73, "largest_move_of_a_host_atom_Å": 1.75, "the_cell's_moment_μB": 0, "highest_filled_orbital": {"eV": -0.11, "percent_on_the_guest": 0}, "lowest_empty_orbital": {"eV": 6.61, "percent_on_the_guest": 2}}, "+2": {"is_settled": false, "nearest_atoms_Å": {"O": [1.71, 1.74, 1.83, 1.83, 1.87, 1.97, 2.68]}, "guest_off_its_site_Å": 0.37, "largest_move_of_a_host_atom_Å": 1.44, "the_cell's_moment_μB": 0, "highest_filled_orbital": {"eV": -0.08, "percent_on_the_guest": 0}, "lowest_empty_orbital": {"eV": 6.81, "percent_on_the_guest": 0}}, "+1": {"is_settled": false, "nearest_atoms_Å": {"O": [1.78, 1.79, 1.79, 1.8, 1.82, 1.85, 3.03]}, "guest_off_its_site_Å": 0.43, "largest_move_of_a_host_atom_Å": 0.61, "the_cell's_moment_μB": 1, "moment_on_the_guest_μB": 0.01, "highest_filled_orbital": {"eV": -0.04, "percent_on_the_guest": 0}, "lowest_empty_orbital": {"eV": 4.24, "percent_on_the_guest": 1}}, "0": {"is_settled": false, "nearest_atoms_Å": {"O": [1.74, 1.77, 1.78, 1.84, 1.86, 2.14, 3.03]}, "guest_off_its_site_Å": 0.26, "largest_move_of_a_host_atom_Å": 0.58, "the_cell's_moment_μB": 0, "highest_filled_orbital": {"eV": -0.01, "percent_on_the_guest": 0}, "lowest_empty_orbital": {"eV": 7.2, "percent_on_the_guest": 0}}, "-1": {"is_settled": false, "nearest_atoms_Å": {"O": [1.66, 1.67, 1.69, 2.57, 2.65, 2.81, 3.02]}, "guest_off_its_site_Å": 0.64, "largest_move_of_a_host_atom_Å": 0.31, "the_cell's_moment_μB": 1, "moment_on_the_guest_μB": 0.56, "highest_filled_orbital": {"eV": 3.42, "percent_on_the_guest": 51}, "lowest_empty_orbital": {"eV": 6.94, "percent_on_the_guest": 32}}, "-2": {"is_settled": false, "nearest_atoms_Å": {"O": [1.73, 1.82, 1.82, 2.69, 2.72, 2.84, 2.97]}, "guest_off_its_site_Å": 0.52, "largest_move_of_a_host_atom_Å": 0.44, "the_cell's_moment_μB": 0, "highest_filled_orbital": {"eV": 4.12, "percent_on_the_guest": 52}, "lowest_empty_orbital": {"eV": 7.21, "percent_on_the_guest": 0}}}}}, "structure": {"host": {"relaxed_in": "r²SCAN", "relaxed_by": "our DFT code", "cell": {"a": 5.246, "b": 5.03, "c": 5.059}, "sites": [["Hf", "4a", 0.0325, 0.2329, 0], ["O", "4a", 0.1329, 0.4299, 0.3604], ["O", "4a", 0.2322, 0.9611, 0.75]], "starting_structure": "a calculated one from the Materials Project"}, "defect_in_r²SCAN": {"supercell_vectors_Å": [[10.492, 0.0, 0.0], [5.246, -10.06, 0.0], [5.246, 0.0, -10.118]], "the_16_nearest_atoms_from_the_guest_by_charge_Å": {"+4, not settled": [["O", -1.19, -0.39, 1.15], ["O", 0.38, 1.66, 0.3], ["O", 1.1, -0.53, -1.23], ["O", 1.22, -0.67, 1.14], ["O", -1.34, -0.15, -1.2], ["O", 0.56, 1.71, 1.78], ["O", -0.79, -2.58, -0.74], ["Hf", -0.27, -1.65, -2.59], ["Hf", -0.28, -1.69, 2.56], ["Hf", -2.57, -1.73, 0.0], ["Hf", 2.73, -1.7, -0.03], ["O", 2.8, 1.82, -0.89], ["Hf", 2.38, 0.66, 2.48], ["O", -2.02, 2.37, 1.7], ["O", 0.68, 1.69, -3.19], ["Hf", 2.46, 0.65, -2.67]], "+2, not settled": [["O", 0.46, 0.77, 1.48], ["O", -0.91, 1.32, -0.73], ["O", -0.34, -1.05, -1.47], ["O", 1.5, 0.59, -0.91], ["O", -1.31, -1.04, 0.88], ["O", 1.16, -1.44, 0.7], ["O", -1.8, -1.3, -1.57], ["O", -2.19, 1.52, 1.62], ["Hf", 2.26, -0.25, 2.21], ["Hf", -0.4, -2.52, 2.16], ["Hf", -0.42, 2.48, 2.27], ["Hf", 2.53, 2.4, -0.27], ["Hf", 2.23, -0.15, -2.8], ["Hf", -2.68, 2.38, -0.23], ["O", 0.49, 0.79, -3.55], ["Hf", -0.41, 2.42, -2.79]], "+1, not settled": [["O", -0.89, 1.26, -0.9], ["O", -1.37, -0.9, 0.75], ["O", 0.26, 1.01, 1.48], ["O", 0.5, -1.11, -1.4], ["O", 1.07, -1.19, 0.95], ["O", 1.37, 1.02, -0.82], ["O", -2.13, -1.21, -1.72], ["Hf", 2.08, 0.07, 2.31], ["Hf", -0.57, -2.27, 2.21], ["O", -2.33, 1.74, 1.56], ["Hf", 2.37, -2.36, -0.22], ["Hf", 1.94, 0.02, -2.75], ["Hf", -0.58, 2.71, 2.3], ["Hf", -0.65, -2.28, -2.74], ["Hf", 2.37, 2.77, -0.22], ["O", -1.16, -3.36, -0.99]], "0": [["O", -0.98, 1.26, -0.76], ["O", 0.35, 0.83, 1.55], ["O", 0.44, -1.16, -1.32], ["O", 1.51, 0.82, -0.7], ["O", -1.31, -1.04, 0.86], ["O", 1.15, -1.44, 1.07], ["O", -2.1, -1.44, -1.61], ["Hf", 2.15, -0.16, 2.39], ["O", -2.24, 1.55, 1.72], ["Hf", 2.0, -0.15, -2.57], ["Hf", -0.46, -2.43, 2.28], ["Hf", 2.45, 2.53, -0.1], ["Hf", -0.48, 2.52, 2.43], ["O", 0.36, 0.87, -3.44], ["Hf", 2.48, -2.59, -0.04], ["Hf", -0.57, -2.47, -2.6]], "-1": [["O", -0.98, 1.18, -0.72], ["O", 0.34, 0.53, 1.59], ["O", 1.5, 0.45, -0.76], ["O", 1.09, -1.9, 1.18], ["O", -1.67, -1.51, 1.16], ["O", 1.03, -2.09, -1.52], ["O", -1.91, -1.68, -1.52], ["O", -2.29, 1.19, 1.73], ["Hf", 2.1, -0.57, 2.4], ["Hf", 2.46, 2.19, -0.09], ["Hf", -0.56, 2.21, 2.44], ["Hf", 2.06, -0.6, -2.64], ["O", 0.35, 0.46, -3.35], ["Hf", -0.51, 2.16, -2.66], ["O", 1.06, 3.16, 1.15], ["O", 0.86, 3.13, -1.38]], "-2": [["O", -0.88, 1.4, -0.61], ["O", 1.62, 0.56, -0.72], ["O", 0.45, 0.6, 1.71], ["O", 1.18, -1.94, 1.35], ["O", -1.67, -1.55, 1.35], ["O", 1.17, -2.11, -1.44], ["O", -1.9, -1.69, -1.42], ["O", -2.2, 1.22, 1.83], ["O", 0.41, 0.53, -3.25], ["Hf", 2.13, -0.51, 2.5], ["Hf", 2.13, -0.53, -2.51], ["Hf", 2.53, 2.23, 0.01], ["Hf", -0.44, 2.23, -2.53], ["Hf", -0.48, 2.22, 2.54], ["Hf", -2.73, 2.21, 0.01], ["O", 0.94, 3.22, -1.28]]}}}, "notes": {"on all the methods": ["Charges from +4 to −2 were calculated, in a supercell of 96 atoms whose images lie 10.5 Å apart. There, at one mean-value k-point, away from Γ, VASP relaxed 151 defect structures with PBEsol, and then, with r²SCAN, the best at each charge that the defect held. A relaxation stops, often at its first step in the second functional, once it is predicted to gain under 4 meV more in the first or 8 meV in the second (16 after its first step), and that gain is counted. One that runs out of steps may have up to 50 meV left. The size correction (after Kumagai and Oba) uses a static permittivity of 19 to 24 by axis. Of the structures in PBEsol, 68 began from random distortions, at charges of +4, +3, +2, +1, 0, −1 and −2, and 31 of these came to no usable end. Where PBEsol left other forms near the best there, the lowest few were relaxed in r²SCAN too. Last, ten in PBEsol began from the best structure of a nearby charge. That stage found no clearly lower state that is counted. Since the first supercell's size can decide between close structures, four more of them, at charges of +4 and +2, were relaxed in r²SCAN in a larger one too. No clearly lower state came of that.", "An electron that might trap itself beside it wasn't sought.", "Only the nearest neighbours are listed, so longer bonds may be left out.", "Every value leaves out spin–orbit coupling, which in r²SCAN narrows the host's gap by 0.05 eV (1%).", "The host was relaxed with its symmetry kept. On a coarser k-mesh that both codes took, VASP's gap with the supercell's PAW files differs from our DFT code's in HSE06 by −0.092 eV (−1.5%), and in DD-RSH-CAM by −0.169 eV (−2.4%). The conduction-band bottom is set by our DFT code's gap, so depths below it from VASP's cells would change by as much against VASP's own.", "DD-RSH-CAM's share of exact exchange comes from the electronic permittivity in r²SCAN, and wasn't made self-consistent. Fitted to the screening in the random-phase approximation on r²SCAN's bands, its inverse range is 1.53 Å⁻¹.", "The search can still miss a lower structure. In 91 settled defects of a random sample, twelve further random starting structures at each charge that they held lowered the least energy at some Fermi level by over 0.1 eV in 11, in r²SCAN's first supercell. The median of those falls was 0.4 eV (17% of the gap), and the largest 1.9 eV. Counting unstable charges too, 27 of 424 states fell by over 0.1 eV. This record's values include no such further random structures.", "To scale any error here, 0.1 eV is 1.6% of this crystal's gap in HSE06. The tests and other runs of ours that the methods' notes cite mostly used earlier builds of the programs."], "on r²SCAN": ["Aligned by the mean electrostatic potential, HSE06's valence-band top lies 0.73 eV below r²SCAN's, and its conduction-band bottom 0.46 eV above r²SCAN's, whose gap is 4.90 eV with the supercell's settings. Unless it is said below, a deep level stays put while those edges move, so its depth changes by that edge's shift.", "With r²SCAN, VASP also relaxed the states that are stable or nearly so in a larger supercell, of 192 atoms whose images lie 14.3 Å apart, and corrected them likewise. That changed their energies by +0.10 eV at +4, 0.00 eV at +3, +0.04 eV at +2, +0.05 eV at +1, +0.06 eV at 0, −0.01 eV at −1 and −0.03 eV at −2. The results include those changes, while the structures and the relaxation that follows a capture are the first cell's. Any other charge takes the change of the nearest one that was repeated. Counting from the valence-band top, the first cell alone gave (+4/+2) at 0.65 eV; (+2/+1) at 0.92 eV; (+1/0) at 0.98 eV; (0/−1) at 4.82 eV; (−1/−2) at 5.04 eV. Not all of that is settled.", "At a charge of 0, it has 6 O at 1.77 to 2.13 Å, where Hf had 7 O at 2.03 to 2.24 Å (of which 1 O is now 3.02 Å away), and lies 0.3 Å off the site. At a charge of −1, with one unpaired electron and 54% of the atoms' spin on one Si, it has 3 O at 1.70 to 1.74 Å, where Hf had 7 O at 2.03 to 2.24 Å (of which 4 O are now 2.49 to 2.96 Å away), and lies 0.6 Å off the site. At a charge of +1, with one unpaired electron and 85% of the atoms' spin on two O, it has 6 O at 1.79 to 1.90 Å, where Hf had 7 O at 2.03 to 2.24 Å (of which 1 O is now 2.99 Å away), and lies 0.4 Å off the site. At a charge of +2, it has 6 O at 1.73 to 1.98 Å, where Hf had 7 O at 2.03 to 2.24 Å (of which 1 O is now 2.72 Å away), and lies 0.4 Å off the site, and one O atom has moved 1.4 Å off its site, and two O have formed a bond of 1.48 Å. At a charge of −2, it has 3 O at 1.76 to 1.86 Å, where Hf had 7 O at 2.03 to 2.24 Å (of which 4 O are now 2.64 to 2.91 Å away), and lies 0.5 Å off the site.", "At a charge of −1 the defect can capture a hole from the valence-band top, which frees 4.76 eV. The atoms then move, by 7.1 amu^½ Å in mass-weighted distance, and give 2.06 eV to phonons, so the emission peaks at 2.70 eV. Of that relaxation, 0.32 eV is the correction for the cell's size, mostly for the ions' polarisation beyond it. The motion and its forces are only those within the cell. By the forces that set off that motion, the phonons' mean energy is 49 meV, and so the Huang–Rhys factor is 42. That makes the band 0.75 eV wide at half its height in the cold, and 0.87 eV at 300 K. The two states' parabolas cross 0.89 eV up, which is the classical barrier to capture without light. Any error in HSE06's gap passes into these energies. Stiff modes rule the phonons' mean energy, so the Huang–Rhys factor is a lower bound. The hole is taken from its band's edge, though by this method it first traps itself in this crystal, by 0.57 eV, which would lower the zero-phonon line by as much. In our tests of an earlier version of this method in GaN, emission peaks were 0.15 to 0.9 eV too low, or 4 to 26% of its gap.", "At a charge of +1, but for the move of the valence-band top to HSE06's, holes are bound hardly more deeply than in the perfect crystal, if at all, and may lie on the host. So that charge isn't counted. Whether a charge more positive than 0 is stable isn't known, since that turns on an energy that this method can't give.", "These numbers aren't settled, and are only for information. With the Fermi level at the valence-band top, the formation energy came out at −0.30 eV at a charge of +4, 0.39 eV at +3, 0.95 eV at +2 and 1.88 eV at +1. Counted from the valence-band top, the runs put the level (+4/+2) at 0.62 eV, the level (+2/+1) at 0.93 eV and the level (+1/0) at 0.99 eV.", "O₂ is taken as no richer than at 1000 K and 1 bar, and all else is at 0 K.", "HSE06 often makes so wide a gap too narrow, by a few tenths of an eV or, in the widest, by over 2 eV, so levels may lie further from one edge or both than is given, and one just inside the true gap may be missed. The edges' error also passes into the formation energies of charged states, and of those with a shallow or localised carrier.", "The chemical potentials rest on energies at 0 K in r²SCAN, by our DFT code, of the elements, the host and any competing phases, each relaxed within its symmetry and searched for lower magnetic states in small cells. Those phases were picked from lists of known and predicted crystals by earlier calculations and learned potentials' estimates, so one may have been missed. Unmeasured cells that seem to be only the host with a little of the guest weren't counted.", "The formation energy depends only on the difference between the two chemical potentials, and other pairs may give the same.", "Between the charges +4 and +2 this Si's Bader charge changes by only 0.01 e, so the carriers that make that difference probably lie mostly on the host's atoms.", "Between the charges +2 and +1 this Si's Bader charge changes by only 0.01 e, so the carriers that make that difference probably lie mostly on the host's atoms.", "Between the charges +1 and 0 this Si's Bader charge changes by only 0.02 e, so the carriers that make that difference probably lie mostly on the host's atoms.", "This Si has no valence electron left to give once the defect's charge is 0, so at +2 the further holes are on the host's atoms."], "on HSE06": ["Our DFT code then relaxed the perfect cell and seven of the defect's structures in HSE06, on the same lattice. The perfect cell's atoms moved by up to 0.01 Å, which gained 0.01 eV, and the defect's structures were given the same moves beforehand. The valence-band top and the gap of 6.09 eV are HSE06's by our DFT code for the crystal's own cell, whose atoms were relaxed likewise, but on a k-mesh and with its symmetry kept. That widened the gap by 0.01 eV.", "The study in r²SCAN has these doubts. At a charge of +1, but for the move of the valence-band top to HSE06's, holes are bound hardly more deeply than in the perfect crystal, if at all, and may lie on the host. So that charge isn't counted. Whether a charge more positive than 0 is stable isn't known, since that turns on an energy that this method can't give. The hybrid started only from its structures, so a level beside a charge of +1 isn't settled here either.", "At each structure's end our DFT code searched for a lower electronic state, with the net spin free. The atoms were held in that search, so it can miss a state that is lower only once they have moved. For the states that count it found none more than 0.03 eV lower.", "With r²SCAN, VASP also relaxed the states that are stable or nearly so in a larger supercell, of 192 atoms whose images lie 14.3 Å apart, and corrected them likewise. That changed their energies by +0.10 eV at +4, 0.00 eV at +3, +0.04 eV at +2, +0.05 eV at +1, +0.06 eV at 0, −0.01 eV at −1 and −0.03 eV at −2. HSE06 wasn't run in that cell, and its energies at those charges are given the same changes. Any other charge takes the change of the nearest one that was repeated.", "As the Fermi level rises through the gap, the defect's charge seems to go from +4 to +2, then 0, then −1, then −2. (+4/+2) isn't settled, and came out 0.79 eV above the valence-band top and 5.30 eV below the conduction-band bottom. It takes more than one electron at once (negative U), and there the charge +3 lies 0.30 eV higher. (+2/0) isn't settled, and came out 1.15 eV above the valence-band top and 4.94 eV below the conduction-band bottom. It takes more than one electron at once (negative U), and there the charge +1 lies 0.15 eV higher. (0/−1) lies 4.97 eV above the valence-band top and 1.13 eV below the conduction-band bottom. (−1/−2) lies 5.08 eV above the valence-band top and 1.01 eV below the conduction-band bottom.", "Counting from the valence-band top, the study from r²SCAN's energies, in HSE06's gap of 6.08 eV on r²SCAN's structure, has (+4/+2) at 0.62 eV; (+2/+1) at 0.93 eV; (+1/0) at 0.99 eV; (0/−1) at 4.76 eV; (−1/−2) at 5.02 eV. Not all of that study's levels are settled.", "At a charge of 0, it has 6 O at 1.75 to 2.13 Å, where Hf had 7 O at 2.03 to 2.24 Å (of which 1 O is now 3.01 Å away), and lies 0.3 Å off the site. At a charge of −1, with one unpaired electron and 54% of the atoms' spin on one Si, it has 3 O at 1.68 to 1.72 Å, where Hf had 7 O at 2.03 to 2.24 Å (of which 4 O are now 2.50 to 2.95 Å away), and lies 0.6 Å off the site. At a charge of +2, it has 6 O at 1.72 to 1.97 Å, where Hf had 7 O at 2.03 to 2.24 Å (of which 1 O is now 2.68 Å away), and lies 0.4 Å off the site, and one O atom has moved 1.4 Å off its site, and two O have formed a bond of 1.42 Å. At a charge of −2, it has 3 O at 1.75 to 1.85 Å, where Hf had 7 O at 2.03 to 2.24 Å (of which 4 O are now 2.65 to 2.91 Å away), and lies 0.5 Å off the site. At a charge of +4, it has 5 O at 1.69 to 1.79 Å, where Hf had 7 O at 2.03 to 2.24 Å (of which 2 O are now 2.51 to 3.48 Å away), and lies 0.7 Å off the site, and one O atom has moved 1.7 Å off its site, and two O have formed a bond of 1.45 Å.", "The defect's own relaxation in HSE06 gained 0.09 eV at +4, 0.08 eV at +3, 0.06 eV at +2, 0.05 eV at +1, 0.02 eV at 0, 0.03 eV at −1 and 0.02 eV at −2.", "The following capture's numbers are only for information, and aren't settled, since one of its two states isn't counted as stable. At a charge of +2 the defect can capture an electron from the conduction-band bottom, which frees 4.79 eV. The atoms then move, by 8.2 amu^½ Å in mass-weighted distance, and give 4.32 eV to phonons, so the emission peaks at 0.47 eV. Of that relaxation, 0.32 eV is the correction for the cell's size, mostly for the ions' polarisation beyond it. The motion and its forces are only those within the cell. Any error in HSE06's gap passes into these energies. So this capture's relaxation may include a step from one well to another, which one pair of parabolas doesn't describe, and no phonon energy, Huang–Rhys factor, barrier or width is given. This capture is at the level (+2/+1), 1.31 eV above the valence-band top and 4.79 eV below the conduction-band bottom. That isn't among the levels above, since the state at a charge of +1 misses being stable by 0.15 eV where it comes nearest. In that state, with one unpaired electron and 67% of the atoms' spin on one O, it has 6 O at 1.78 to 1.87 Å, where Hf had 7 O at 2.03 to 2.24 Å (of which 1 O is now 3.00 Å away), and lies 0.4 Å off the site.", "The charge −1 is stable by only 0.06 eV, which is within this method's error, so it may not be stable at all. HSE06 often makes so wide a gap too narrow, by a few tenths of an eV or, in the widest, by over 2 eV, so levels may lie further from one edge or both than is given, and one just inside the true gap may be missed.", "At a charge of +4 or +2, some of the holes are in a bond between the host's own O atoms. In HSE06 the lowest such bond that we found in the perfect crystal, calculated likewise, has its own level (+2/0) 0.56 eV above the valence-band top. The perfect crystal wasn't tried with several such bonds, which may attract each other, so a level at which a second one forms may still be the host's.", "This Si has no valence electron left to give once the defect's charge is 0, so at +2 and +4 the further holes are on the host's atoms."], "on DD-RSH-CAM": ["Our DFT code then relaxed the perfect cell and seven of the defect's structures in DD-RSH-CAM, on the same lattice. The perfect cell's atoms moved by up to 0.01 Å, which gained 0.03 eV, and the defect's structures were given the same moves beforehand. The valence-band top and the gap of 7.12 eV are DD-RSH-CAM's by our DFT code for the crystal's own cell, whose atoms were relaxed likewise, but on a k-mesh and with its symmetry kept. That widened the gap by 0.03 eV. DD-RSH-CAM's share of exact exchange falls from 100% at short range to 21% at long range, which is the inverse of the crystal's electronic permittivity, and is half way between at 0.3 Å. Where a band edge is made of d levels whose shell isn't full, DD-RSH-CAM's gap can be far too wide: by 1 to 3 eV in the monoxides from MnO to NiO (Liu et al., 2020, J. Phys.: Condens. Matter 32, 015502). In our tests it is 0.7 eV too wide in TiO₂, whose shell is empty, and in LiCoO₂, whose cobalt has no moment, it is 6.5 eV where HSE06 gives 4.2.", "The study in r²SCAN has these doubts. At a charge of +1, but for the move of the valence-band top to HSE06's, holes are bound hardly more deeply than in the perfect crystal, if at all, and may lie on the host. So that charge isn't counted. Whether a charge more positive than 0 is stable isn't known, since that turns on an energy that this method can't give. The hybrid started only from its structures, so a level beside a charge of +1 isn't settled here either.", "At each structure's end our DFT code searched for a lower electronic state, with the net spin free. The atoms were held in that search, so it can miss a state that is lower only once they have moved. For the states that count it found none more than 0.03 eV lower.", "With r²SCAN, VASP also relaxed the states that are stable or nearly so in a larger supercell, of 192 atoms whose images lie 14.3 Å apart, and corrected them likewise. That changed their energies by +0.10 eV at +4, 0.00 eV at +3, +0.04 eV at +2, +0.05 eV at +1, +0.06 eV at 0, −0.01 eV at −1 and −0.03 eV at −2. DD-RSH-CAM wasn't run in that cell, and its energies at those charges are given the same changes. Any other charge takes the change of the nearest one that was repeated.", "As the Fermi level rises through the gap, the defect's charge seems to go from +4 to +2, then +1, then 0, then −1, then −2. (+4/+2) isn't settled, and came out 1.59 eV above the valence-band top and 5.53 eV below the conduction-band bottom. It takes more than one electron at once (negative U), and there the charge +3 lies 0.24 eV higher. (+2/+1) isn't settled, and came out 1.78 eV above the valence-band top and 5.34 eV below the conduction-band bottom. (+1/0) isn't settled, and came out 1.86 eV above the valence-band top and 5.26 eV below the conduction-band bottom. (0/−1) lies 5.58 eV above the valence-band top and 1.54 eV below the conduction-band bottom. (−1/−2) lies 5.77 eV above the valence-band top and 1.36 eV below the conduction-band bottom.", "Counting from the valence-band top, the study from r²SCAN's energies, in HSE06's gap of 6.1 eV, has (+4/+2) at 0.62 eV; (+2/+1) at 0.93 eV; (+1/0) at 0.99 eV; (0/−1) at 4.76 eV; (−1/−2) at 5.02 eV. That puts (+4/+2) 5.46 eV, (+2/+1) 5.16 eV, (+1/0) 5.10 eV, (0/−1) 1.33 eV and (−1/−2) 1.07 eV below HSE06's conduction-band bottom. Not all of that study's levels are settled.", "At a charge of 0, it has 6 O at 1.74 to 2.14 Å, where Hf had 7 O at 2.03 to 2.25 Å (of which 1 O is now 3.03 Å away), and lies 0.3 Å off the site. At a charge of +1, with one unpaired electron and 78% of the atoms' spin on one O, it has 6 O at 1.78 to 1.85 Å, where Hf had 7 O at 2.03 to 2.25 Å (of which 1 O is now 3.03 Å away), and lies 0.4 Å off the site. At a charge of −1, with one unpaired electron and 56% of the atoms' spin on one Si, it has 3 O at 1.66 to 1.69 Å, where Hf had 7 O at 2.03 to 2.25 Å (of which 4 O are now 2.57 to 3.02 Å away), and lies 0.6 Å off the site. At a charge of +2, it has 6 O at 1.71 to 1.97 Å, where Hf had 7 O at 2.03 to 2.25 Å (of which 1 O is now 2.68 Å away), and lies 0.4 Å off the site, and one O atom has moved 1.4 Å off its site, and two O have formed a bond of 1.41 Å. At a charge of −2, it has 3 O at 1.73 to 1.82 Å, where Hf had 7 O at 2.03 to 2.25 Å (of which 4 O are now 2.69 to 2.97 Å away), and lies 0.5 Å off the site.", "The defect's own relaxation in DD-RSH-CAM gained 0.14 eV at +4, 0.24 eV at +3, 0.10 eV at +2, 0.13 eV at +1, 0.03 eV at 0, 0.06 eV at −1 and 0.04 eV at −2.", "The following capture's numbers are only for information, and aren't settled, since its level isn't. At a charge of +1 the defect can capture an electron from the conduction-band bottom, which frees 5.26 eV. The atoms then move, by 4.5 amu^½ Å in mass-weighted distance, and give 1.85 eV to phonons, so the emission peaks at 3.41 eV. Of that relaxation, 0.34 eV is the correction for the cell's size, mostly for the ions' polarisation beyond it. The motion and its forces are only those within the cell. By the forces that set off that motion, the phonons' mean energy is 57 meV, and so the Huang–Rhys factor is 33. That makes the band 0.76 eV wide at half its height in the cold, and 0.85 eV at 300 K. The two states' parabolas cross 1.6 eV up, which is the classical barrier to capture without light. Any error in DD-RSH-CAM's gap passes into these energies.", "The charge −1 is stable by only 0.09 eV, which is within this method's error, so it may not be stable at all.", "The search can miss holes that are trapped on separate anions, and the hybrid was given a further start for them only where its notes say so, on one choice of atoms. So a state with several holes may lie lower than any here, by some tenths of an eV or more, which would move or add levels on the valence band's side.", "At a charge of +4 or +2, some of the holes are in a bond between the host's own O atoms. In DD-RSH-CAM the lowest such bond that we found in the perfect crystal, calculated likewise, has its own level (+2/0) 1.28 eV above the valence-band top. The perfect crystal wasn't tried with several such bonds, which may attract each other, so a level at which a second one forms may still be the host's.", "This Si has no valence electron left to give once the defect's charge is 0, so at +2 the further holes are on the host's atoms."]}, "run_times": ["HSE06 single point, with a search for lower states, in our DFT code, 2 runs (96 atoms): 877 to 1,208 s each on 8 vCPUs (AMD EPYC).", "HSE06 relaxation, with a search for lower states, in our DFT code, 8 runs (96 atoms): 593 to 6,077 s each on 8 vCPUs (AMD EPYC, Intel Xeon).", "HSE06 band edges of the host in our DFT code (12 atoms): 23 s on 16 vCPUs (AMD EPYC).", "HSE06 relaxation of the host's own cell in our DFT code (12 atoms): 108 s on 8 vCPUs (Intel Xeon).", "HSE06 band edges of the host in our DFT code (12 atoms): 85 s on 8 vCPUs (Intel Xeon).", "DD-RSH-CAM single point, with a search for lower states, in our DFT code, 2 runs (96 atoms): 544 to 1,168 s each on 8 vCPUs (AMD EPYC).", "DD-RSH-CAM relaxation, with a search for lower states, in our DFT code, 8 runs (96 atoms): 1,048 to 14,742 s each on 8 vCPUs (AMD EPYC, Intel Xeon).", "DD-RSH-CAM band edges of the host in our DFT code (12 atoms): 36 s on 16 vCPUs (AMD EPYC).", "DD-RSH-CAM relaxation of the host's own cell in our DFT code (12 atoms): 129 s on 8 vCPUs (AMD EPYC).", "DD-RSH-CAM band edges of the host in our DFT code (12 atoms): 186 s on 8 vCPUs (Intel Xeon).", "HSE06 single point of a reference in our DFT code, 2 runs (2 atoms): 11 to 61 s each on 8 vCPUs (AMD EPYC).", "r²SCAN single point, with a search for lower states, in our DFT code, 7 runs (96 atoms): 105 to 228 s each on 8 vCPUs (AMD EPYC, Intel Xeon).", "r²SCAN single point of a reference in our DFT code, 2 runs (2 atoms): 3 to 7 s each on 8 vCPUs (AMD EPYC).", "G₀W₀ of the host in our DFT code (12 atoms): 14 s on 16 vCPUs (AMD EPYC).", "G₀W₀ of a doped supercell in our DFT code, 3 runs (96 atoms): 393 to 461 s each on 16 vCPUs (Intel Xeon)."]}